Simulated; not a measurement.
{"formula": "LaRhTeO6", "space_group": "P-31c", "property": "Seebeck coefficient against doping and temperature", "of": {"carriers": "holes"}, "method": {"name": "Boltzmann equation at a constant relaxation time, on HSE06's bands with spin–orbit coupling", "program": "The DFT code and BoltzTraP2 26.3.1", "known_error": "In our only tests with gaps over 1 eV in r²SCAN, on three oxides and TiCoSb, whose gaps reach 2.2 eV, it fell short of all 14 measured coefficients, typically by a third. Our tests had bands that were fitted to HSE06's levels at fewer k-points. Our checks add no k-points between the lines that a note describes, so a value can occasionally be off by several times what they show, above all where many bands cross near an edge, as in a supercell."}, "notes": ["Each mass is that of one parabolic band with as many holes and the same conductivity or Seebeck coefficient.", "The values without an axis are for grains of all orientations side by side.", "While one sign of carrier conducts, the coefficient depends on how the relaxation time changes with energy, and not on its length. The second set of values has scattering in proportion to the density of states, which in doped crystals missed measurements by more, nearly always falling short, and sometimes had the wrong sign.", "Doping only moves the Fermi level in the static crystal's bands, which is crude at 10²¹ per cm³. Phonon drag and polarons are left out, and whether the crystal can be so doped or so heated isn't calculated.", "The remaining notes are on the crystal's structure and ground state.", "In our tests on compounds of Rh, Ir, Pd, Pt or Au with oxygen or a halogen, the gap in r²SCAN was typically 30 to 50% narrower than HSE06's, which may itself be too wide."], "caution": "Some of these results are doubtful; see the notes after them.", "values": {"net_doping_per_cm3": [1e+18, 1e+19, 1e+20, 1e+21], "seebeck_coefficient_microvolt_per_K": {"300 K": [818, 619, 421, 223], "600 K": [862, 663, 465, 266], "900 K": [889, 691, 492, 293]}, "seebeck_coefficient_with_scattering_by_density_of_states_microvolt_per_K": {"300 K": [809, 610, 413, 221], "600 K": [869, 670, 472, 274], "900 K": [899, 701, 502, 304]}, "seebeck_coefficient_by_axis_microvolt_per_K": {"a": {"300 K": [821, 623, 424, 226], "600 K": [863, 664, 466, 266], "900 K": [889, 691, 492, 293]}, "c": {"300 K": [null, null, null, null], "600 K": [null, null, null, null], "900 K": [null, null, null, null]}}, "conductivity_over_relaxation_time_1e18_per_ohm_m_s": {"300 K": [0.0023, 0.023, 0.23, 2.2], "600 K": [0.0018, 0.018, 0.18, 1.7], "900 K": [0.0015, 0.015, 0.15, 1.5]}, "conductivity_over_relaxation_time_by_axis_1e18_per_ohm_m_s": {"a": {"300 K": [0.0031, 0.031, 0.31, 3.0], "600 K": [0.0024, 0.024, 0.24, 2.4], "900 K": [0.0021, 0.021, 0.21, 2.0]}, "c": {"300 K": [null, null, null, null], "600 K": [null, null, null, null], "900 K": [null, null, null, null]}}, "fermi_level_below_the_valence_band_top_eV": {"300 K": [-0.19, -0.13, -0.07, -0.01], "600 K": [-0.43, -0.31, -0.19, -0.07], "900 K": [-0.68, -0.5, -0.32, -0.14]}, "conductivity_mass_in_electron_masses": {"300 K": [12, 12, 12, 13], "600 K": [16, 16, 16, 16], "900 K": [19, 19, 19, 19]}, "seebeck_mass_in_electron_masses": {"300 K": [12, 12, 12, 12], "600 K": [8.7, 8.7, 8.6, 8.3], "900 K": [7.1, 7.1, 7.1, 6.9]}, "highest_power_factor_over_relaxation_time_1e10_W_per_m_K2_s": {"300 K": 11, "600 K": 12, "900 K": 13}, "doping_at_that_power_factor_per_cm3": {"300 K": 1e+21, "600 K": 1e+21, "900 K": 1e+21}, "seebeck_coefficient_at_that_power_factor_microvolt_per_K": {"300 K": 223, "600 K": 266, "900 K": 293}, "gap_of_these_bands_eV": 4.06}, "structure": {"cell": {"a": 5.238, "c": 10.396}, "sites": [["La", "2b", 0, 0, 0], ["Rh", "2c", "1/3", "2/3", 0.25], ["Te", "2d", "2/3", "1/3", 0.25], ["O", "12i", 0.0135, 0.3723, 0.6457]], "relaxed_in": "r²SCAN", "starting_structure": "a calculated one from the Alexandria database"}, "ground_state": {"method": "r²SCAN", "program": "dft", "energy_above_hull_meV_per_atom": 0, "magnetic_order": "none"}, "notes_on_the_results": {"notes": ["The holes are so heavy that they may hop rather than move in bands, which the calculation assumes.", "HSE06's levels were calculated at every k-point. A rough fit to them, from r²SCAN's bands, served only to choose the first of those k-points.", "The bands have a gap of 4.06 eV. HSE06 places f bands only roughly, so these results would be unreliable if the narrow f bands of La lay near a band edge, which this calculation doesn't tell.", "Within 0.3 eV of their top, the valence bands have maxima at M (3 valleys), at L (3 valleys, 0.03 eV lower), at M (3 valleys, 0.15 eV lower), at L (3 valleys, 0.21 eV lower) and further off at other points. Valleys with a barrier of under 15 meV between them count as one. Where two bands cross, the interpolation can make the crossing look like a valley.", "The sums count the calculated bands' states within 1.2 eV of the band edges, with BoltzTraP2's limit on the Fermi function's argument (fd._FD_XMAX) set to 60. For the second set, our script finds the mean squared velocity at each energy in bins of 0.005 meV, on up to eight randomly shifted k-meshes.", "BoltzTraP2 interpolated the bands from 109 k-points that symmetry leaves distinct, and misses further points near the edges by about 3 meV. The crystal's lattice planes lie up to 10.4 Å apart, so each k-point near a band edge was put on a line of 16 across the zone, at right angles to those planes. As a check, the sums were repeated with lines of half as many, and with a Fourier series that is smoother from one line to the next, each time with other random shifts. That changes the given tables of Seebeck coefficients and conductivities by 2% or less, with a coefficient's size taken as at least 86 μV/K and at most 500. Any that it changes by over 5%, or doesn't give, is null, as is an axis's coefficient wherever its conductivity is. So is any mass or power factor that rests on one, or itself changes by over 10%, or whose best doping isn't settled.", "The highest power factor is sought among the dopings of 10¹⁷ to 10²¹ per cm³ that give the coefficient the carriers' own sign, and leave the Fermi level within 0.5 eV of the gap. At 300, 600 and 900 K it is still rising at one of those limits."]}, "run_times": {"this_property": ["r²SCAN+SOC single point with band energies, 4 runs (18 atoms, 48 k-points): from 9 s (bands at 8 k-points) to 20 s (bands at 28 k-points) on 16 vCPUs (AMD EPYC), summing to 64 s.", "Gaussian-process model of a hybrid's correction to the bands, 4 runs: 1 s each on 4 vCPUs, summing to 4 s.", "HSE06+SOC single point with band energies, 4 runs (18 atoms, 32 k-points, light settings): from 1.8 min (bands at 3 k-points) to 3.1 min (bands at 9 k-points) on 32 vCPUs (AMD EPYC), summing to 9.2 min.", "HSE06+SOC single point with band energies, 5 runs (18 atoms, 32 k-points, light settings): from 2.9 min (bands at 3 k-points) to 9.8 min (bands at 33 k-points) on 32 vCPUs (Intel Xeon), summing to 30 min.", "BoltzTraP2, band interpolation and Boltzmann transport, 3 runs (18 atoms, 12 bands): from 26 s (57 irreducible k-points) to 33 s (109 irreducible k-points) on 4 vCPUs (Intel Xeon), summing to 87 s.", "BoltzTraP2, band interpolation and search for valleys (18 atoms, 12 bands, 34 irreducible k-points): 2 s on 4 vCPUs (Intel Xeon).", "Together these used 21 vCPU-hours."]}}